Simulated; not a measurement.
{"material": "amorphous SiO₂/largely crystalline HfO₂ with an oxide layer of 75% Y and 25% Ta", "family": "dipole layers between amorphous silica and largely crystalline hafnia", "design": {"dopant": "Y", "codopant": "Ta", "share": 25}, "added_cations_1e14_per_cm2": {"Ta": 1.81, "Y": 5.44}, "method": "Learned potentials made this structure. NEP89 quenched the two films, and PET-MAD relaxed them, and then, with every mass set to 25 u, melted the middle of the stack at 5000 K, held it at 3200 K for 4.5 ps, cooled it to 1400 K in 9 ps and then to 100 K, and relaxed it. r²SCAN at 500 eV (PAW, Γ point, dipole correction) then relaxed it for up to 12 steps, towards 0.12 eV/Å. Atoms tagged 0 stayed where the potentials put them, and those tagged 2 moved as one body. The undoped stacks' and crystalline oxides' values were calculated beforehand in the DFT code, with the same PAW files. A threshold shift is the vacuum step of a blank, which is the same stack with a layer of HfO₂, less this stack's.", "check_against_measurements": "This method missed its check: for six elements, differences between mean shifts were 0.32 V off, where 0.25 was allowed and predicting no change gives 0.44. That supports a large change's direction, and not its size. The other quantities are unchecked. Measured with Y alone, in other stacks: −0.14 V for 0.1 nm of its oxide, and −0.22 V for 0.7 nm (Zheng et al., IEEE Transactions on Electron Devices, 2022).", "limits": "There is no silicon channel, gate metal or fixed charge, and the layer was put at the interface by hand. The potentials have no explicit long-range electrostatics. PET-MAD's energies favour large dipoles more than r²SCAN's do, so it probably exaggerates differences between layers. The slab's free faces can set its gap. The melt's height is fixed by an assumed volume for each oxide, which the added thickness mostly repeats.", "note": "This is one small glass. Its step scatters from glass to glass by 0.6 to 1.2 V, depending on the layer, so only the mean of many is a prediction. A state's shares are as the DFT code divides it among the atoms, and another division would give other shares.", "zero_of_the_shifts": "The blank only adds HfO₂ to HfO₂, which should shift nothing, yet its vacuum step lies 0.26 ± 0.05 V from that of the stack with no layer, for an unknown cause. So the zero of these shifts is unsure by about that much, and those from the blank were mostly more negative than the measured ones. This layer's mean shift is negative from the blank and positive from the stack with no layer, so the calculation doesn't show which way it moves a threshold.", "threshold_shift_of_all_cells_V": {"mean": -0.205, "standard_error": 0.072, "cells": 128, "mean_from_the_stack_with_no_layer": 0.06}, "r2SCAN": {"vacuum_step_hafnia_less_silica_eV": -2.475, "slab_gap_eV": 3.434, "highest_filled_state_shares": {"Si": 0.04, "O": 0.94, "Hf": 0.0, "Y": 0.01, "Ta": 0.0}, "lowest_empty_state_shares": {"Si": 0.0, "O": 0.39, "Hf": 0.61, "Y": 0.0, "Ta": 0.0}, "threshold_shift_V": 0.966, "largest_force_left_eV_per_angstrom": 1.02, "dopants": {"Ta": {"effective_coordination_number": 4.86, "oxygen_bond_angstrom": 1.922, "share_of_its_oxygens_on_Si": 0.33, "share_of_its_oxygens_on_Hf": 0.22}, "Y": {"effective_coordination_number": 5.06, "oxygen_bond_angstrom": 2.257, "share_of_its_oxygens_on_Si": 0.5, "share_of_its_oxygens_on_Hf": 0.38}}, "Si_O_Si_bridges": 41, "oxygens_on_one_Si": 14, "O_O_bonds": 0}, "structure_from_the_learned_potentials": {"cell_angstrom": [10.5, 10.5, 30.0], "elements": "Si O O O O O O Si O Si O O Si O Si Si O O O O O O O Si O Si Si Si O Si O O Si O Si O O O Si Si O O O O O O Si Si O O O O O O Si Si O O O O O Si Si O O O O Si O Si O Si O Hf Hf O Hf Hf Hf O O Hf Hf O O Hf Hf O Hf O O O O O O O Hf O Hf Hf O O O Hf O O O O O O Hf O O Hf O O O Hf O O O Hf O O O Hf O Hf O O O O O O O Hf Hf O Hf Hf O O O O O Y O O O Y O O O Y O O Y Ta Y O O O Y Ta O O", "tags": "0001010101010001011001101010100111000001011010011110001100101100101111101222212122212212112121222111122122112211111112222221122111212121122121111111111111111111111111", "positions_angstrom": [[4.192, 7.309, 6.598], [10.113, 2.678, 7.274], [5.676, 0.878, 5.476], [3.531, 8.894, 14.898], [7.445, 2.252, 6.981], [4.803, 4.304, 12.3], [2.158, 2.069, 6.752], [3.154, 7.438, 14.203], [2.629, 6.923, 6.37], [0.353, 1.205, 11.985], [1.363, 6.406, 8.698], [2.535, 5.349, 10.974], [7.486, 5.762, 8.932], [6.693, 7.176, 8.819], [5.198, 10.013, 6.295], [8.53, 0.296, 10.129], [8.448, 8.192, 6.731], [7.808, 5.299, 10.45], [9.001, 7.257, 11.903], [10.499, 6.681, 6.331], [5.989, 3.708, 5.608], [3.822, 3.211, 10.296], [1.262, 7.664, 11.012], [3.377, 1.341, 7.548], [9.935, 0.17, 11.033], [1.363, 6.176, 7.07], [9.871, 3.676, 13.568], [5.959, 2.256, 6.358], [1.532, 7.489, 14.008], [1.162, 3.162, 7.434], [6.44, 9.789, 7.316], [8.943, 4.787, 12.839], [1.285, 6.223, 10.334], [9.992, 2.45, 12.498], [8.837, 1.728, 7.578], [5.156, 6.067, 6.238], [8.263, 9.516, 9.134], [6.666, 4.734, 7.978], [5.213, 7.354, 9.436], [9.291, 2.186, 16.241], [4.788, 8.552, 5.692], [3.323, 9.875, 12.138], [4.892, 5.839, 10.076], [4.737, 2.256, 7.458], [7.34, 0.423, 11.197], [1.644, 3.34, 8.989], [6.424, 5.077, 6.384], [4.487, 8.797, 12.055], [5.649, 1.595, 12.826], [5.857, 3.46, 14.622], [0.118, 2.51, 17.092], [8.926, 6.031, 8.249], [8.643, 1.626, 9.186], [3.774, 10.405, 6.964], [4.998, 3.046, 13.34], [9.04, 5.723, 11.476], [4.245, 7.67, 8.195], [7.83, 5.786, 5.883], [5.018, 8.452, 10.568], [1.404, 4.589, 6.747], [7.816, 0.07, 13.792], [6.67, 0.3, 12.671], [8.938, 6.659, 6.738], [8.978, 0.225, 6.966], [8.182, 8.505, 17.067], [2.813, 1.052, 9.045], [10.45, 5.359, 10.728], [2.487, 2.359, 9.962], [1.65, 1.826, 11.231], [4.027, 4.73, 10.91], [4.042, 7.416, 12.841], [8.029, 9.513, 7.524], [6.08, 4.769, 18.727], [9.483, 1.698, 24.098], [4.235, 9.531, 22.997], [0.736, 8.092, 24.521], [5.984, 1.696, 24.098], [0.731, 3.819, 18.418], [9.483, 6.947, 24.096], [4.1, 0.612, 15.899], [2.485, 8.415, 22.704], [7.733, 9.534, 23.0], [2.484, 6.944, 24.094], [5.795, 7.821, 15.842], [0.73, 5.652, 24.463], [0.734, 4.281, 22.995], [9.354, 5.782, 20.391], [7.729, 5.654, 24.47], [2.219, 1.048, 20.356], [4.145, 1.831, 20.45], [7.735, 2.846, 24.524], [9.758, 7.407, 19.256], [5.984, 3.167, 22.708], [0.341, 1.993, 20.156], [7.735, 8.096, 24.524], [4.233, 8.093, 24.522], [7.732, 4.284, 22.998], [4.303, 4.517, 20.858], [7.894, 8.464, 19.073], [5.821, 0.668, 20.203], [7.568, 9.774, 20.696], [2.484, 3.164, 22.703], [4.232, 2.843, 24.522], [4.043, 8.6, 19.406], [7.729, 0.405, 24.472], [9.472, 0.445, 22.513], [9.117, 3.014, 14.875], [5.451, 9.97, 18.559], [0.736, 2.843, 24.522], [2.479, 0.44, 22.512], [2.683, 5.938, 20.433], [5.958, 7.437, 18.878], [4.356, 9.843, 20.933], [4.217, 3.453, 18.986], [3.379, 5.387, 18.668], [4.323, 7.122, 20.817], [7.96, 2.555, 17.134], [0.734, 9.531, 22.996], [9.482, 8.419, 22.709], [5.979, 0.444, 22.512], [0.73, 0.402, 24.465], [4.234, 4.282, 22.995], [2.48, 5.69, 22.511], [9.445, 9.985, 18.86], [0.806, 4.961, 20.511], [5.984, 6.944, 24.097], [5.978, 5.693, 22.51], [5.99, 6.01, 20.41], [9.288, 4.461, 18.814], [0.678, 9.956, 20.887], [4.234, 0.402, 24.468], [2.09, 7.676, 19.713], [5.985, 8.418, 22.709], [7.732, 1.803, 20.254], [9.471, 5.694, 22.511], [7.543, 3.347, 18.999], [9.43, 0.64, 20.462], [9.483, 3.169, 22.709], [2.484, 1.695, 24.095], [0.742, 8.902, 18.805], [4.233, 5.651, 24.467], [7.737, 7.028, 20.605], [7.682, 4.508, 20.829], [2.354, 2.728, 18.942], [0.737, 4.315, 14.147], [4.874, 6.178, 17.026], [9.414, 8.368, 14.626], [9.374, 0.567, 16.013], [5.768, 9.464, 12.822], [0.265, 6.916, 15.706], [3.47, 2.631, 13.875], [0.839, 0.242, 13.19], [5.823, 2.184, 18.612], [2.543, 4.132, 15.337], [3.796, 8.128, 17.454], [3.446, 6.143, 15.182], [5.739, 2.073, 16.254], [8.302, 9.629, 15.503], [2.954, 0.416, 13.911], [4.201, 3.668, 16.903], [0.855, 8.408, 16.972], [6.544, 10.384, 16.079], [0.075, 8.556, 12.48], [4.862, 9.338, 16.367], [1.119, 5.065, 16.956], [2.445, 10.169, 18.964]]}, "structure_after_r2SCAN": {"cell_angstrom": [10.5, 10.5, 30.0], "elements": "Si O O O O O O Si O Si O O Si O Si Si O O O O O O O Si O Si Si Si O Si O O Si O Si O O O Si Si O O O O O O Si Si O O O O O O Si Si O O O O O Si Si O O O O Si O Si O Si O Hf Hf O Hf Hf Hf O O Hf Hf O O Hf Hf O Hf O O O O O O O Hf O Hf Hf O O O Hf O O O O O O Hf O O Hf O O O Hf O O O Hf O O O Hf O Hf O O O O O O O Hf Hf O Hf Hf O O O O O Y O O O Y O O O Y O O Y Ta Y O O O Y Ta O O", "tags": "0001010101010001011001101010100111000001011010011110001100101100101111101222212122212212112121222111122122112211111112222221122111212121122121111111111111111111111111", "positions_angstrom": [[4.192, 7.309, 6.598], [10.113, 2.678, 7.274], [5.676, 0.878, 5.476], [3.202, 9.221, 14.472], [7.445, 2.252, 6.981], [4.877, 4.56, 12.198], [2.158, 2.069, 6.752], [2.878, 7.676, 13.964], [2.629, 6.923, 6.37], [0.19, 1.327, 11.936], [1.363, 6.406, 8.698], [2.477, 5.416, 10.995], [7.486, 5.762, 8.932], [6.693, 7.176, 8.819], [5.198, 10.013, 6.295], [8.42, 0.316, 10.102], [8.448, 8.192, 6.731], [7.766, 5.321, 10.453], [8.914, 7.411, 11.762], [10.499, 6.681, 6.331], [5.989, 3.708, 5.608], [3.758, 3.231, 10.395], [1.201, 7.742, 10.973], [3.377, 1.341, 7.548], [9.792, 0.227, 11.05], [1.363, 6.176, 7.07], [9.799, 3.811, 13.426], [5.959, 2.256, 6.358], [1.252, 7.555, 13.933], [1.162, 3.162, 7.434], [6.44, 9.789, 7.316], [8.899, 4.998, 12.816], [1.247, 6.29, 10.32], [9.782, 2.575, 12.346], [8.837, 1.728, 7.578], [5.156, 6.067, 6.238], [8.263, 9.516, 9.134], [6.666, 4.734, 7.978], [5.213, 7.354, 9.436], [9.188, 2.527, 16.144], [4.788, 8.552, 5.692], [3.209, 10.084, 11.726], [4.813, 5.859, 9.981], [4.737, 2.256, 7.458], [7.149, 0.465, 11.081], [1.644, 3.34, 8.989], [6.424, 5.077, 6.384], [4.326, 8.969, 11.863], [5.438, 1.798, 12.629], [5.966, 3.601, 14.446], [0.013, 2.896, 16.982], [8.926, 6.031, 8.249], [8.643, 1.626, 9.186], [3.774, 10.405, 6.964], [4.993, 3.309, 13.22], [8.981, 5.856, 11.423], [4.245, 7.67, 8.195], [7.83, 5.786, 5.883], [5.101, 8.509, 10.53], [1.404, 4.589, 6.747], [7.588, 0.347, 13.675], [6.454, 0.501, 12.541], [8.938, 6.659, 6.738], [8.978, 0.225, 6.966], [8.169, 8.827, 16.898], [2.813, 1.052, 9.045], [10.399, 5.452, 10.718], [2.466, 2.358, 9.959], [1.574, 1.88, 11.241], [3.963, 4.807, 10.867], [3.764, 7.615, 12.608], [8.029, 9.513, 7.524], [6.01, 5.356, 18.47], [9.424, 2.488, 23.856], [4.177, 10.322, 22.755], [0.678, 8.883, 24.279], [5.925, 2.486, 23.856], [0.594, 4.284, 18.249], [9.424, 7.738, 23.855], [4.07, 0.981, 15.355], [2.426, 9.205, 22.462], [7.674, 10.324, 22.758], [2.426, 7.734, 23.852], [5.71, 8.089, 15.365], [0.672, 6.442, 24.222], [0.676, 5.071, 22.753], [9.302, 6.488, 20.128], [7.67, 6.444, 24.228], [2.217, 1.69, 20.085], [4.099, 2.544, 20.281], [7.676, 3.637, 24.282], [9.823, 8.072, 19.103], [5.926, 3.957, 22.467], [0.293, 2.684, 19.893], [7.677, 8.886, 24.283], [4.175, 8.883, 24.281], [7.674, 5.074, 22.756], [4.236, 5.244, 20.615], [7.686, 9.206, 18.851], [5.842, 1.374, 20.098], [7.642, 10.514, 20.61], [2.426, 3.954, 22.461], [4.173, 3.634, 24.281], [4.088, 9.286, 19.132], [7.671, 1.195, 24.231], [9.414, 1.235, 22.271], [9.007, 3.276, 14.751], [5.81, 10.502, 18.696], [0.678, 3.633, 24.28], [2.421, 1.23, 22.27], [2.614, 6.645, 20.152], [5.809, 7.987, 18.542], [4.235, 10.576, 20.666], [4.163, 4.075, 18.782], [3.32, 6.024, 18.406], [4.273, 7.84, 20.547], [7.883, 2.967, 17.032], [0.676, 10.321, 22.754], [9.424, 9.209, 22.467], [5.921, 1.234, 22.271], [0.672, 1.192, 24.223], [4.175, 5.072, 22.754], [2.422, 6.48, 22.269], [9.345, 10.618, 18.614], [0.751, 5.636, 20.299], [5.926, 7.735, 23.855], [5.92, 6.483, 22.269], [5.918, 6.67, 20.135], [9.203, 5.098, 18.584], [0.648, 10.664, 20.628], [4.176, 1.192, 24.226], [2.113, 8.376, 19.395], [5.926, 9.208, 22.467], [7.705, 2.52, 20.095], [9.413, 6.484, 22.27], [7.484, 3.981, 18.772], [9.388, 1.291, 20.207], [9.425, 3.959, 22.467], [2.426, 2.485, 23.854], [0.68, 9.558, 18.546], [4.175, 6.441, 24.225], [7.638, 7.745, 20.27], [7.586, 5.234, 20.588], [2.324, 3.327, 18.677], [0.754, 4.262, 13.912], [4.831, 6.645, 16.788], [9.27, 8.716, 14.473], [9.21, 0.909, 15.898], [5.482, 9.71, 12.828], [0.008, 7.379, 15.785], [3.445, 3.051, 13.734], [0.731, 0.417, 13.152], [5.751, 2.756, 18.469], [2.441, 4.5, 15.155], [3.874, 8.884, 17.115], [3.338, 6.52, 15.042], [5.612, 2.406, 16.14], [8.169, 9.971, 15.338], [2.913, 0.856, 13.385], [4.19, 4.173, 16.691], [0.868, 8.948, 16.76], [6.397, 10.661, 16.019], [-0.032, 8.704, 12.363], [4.727, 9.653, 15.655], [0.978, 5.486, 16.738], [2.429, 10.846, 18.665]]}, "run_times": ["melt and quench of 2 cells with the learned potential PET-MAD, 64 runs (166 atoms): 3,038 to 5,411 s each on 4 vCPUs (AMD EPYC).", "r²SCAN relaxation, 128 runs (166 atoms): 117 to 782 s each on 16 vCPUs (AMD EPYC, Intel Xeon).", "HSE06 single point, 4 runs (166 atoms): 373 to 841 s each on 16 vCPUs (AMD EPYC, Intel Xeon)."]}